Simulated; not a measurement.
{"formula": "Ca3AuN", "space_group": "Pnma", "property": "electric field gradients and quadrupole couplings", "method": {"name": "r²SCAN", "program": "dft", "known_error": "These runs use's own PAW data, which differ from the ground state's."}, "notes": ["The gradients are for atoms at rest. Vzz is the tensor's principal value of largest size. A coupling is the size of eQVzz/h, for the isotope's tabulated quadrupole moment Q (Stone, IAEA, INDC(NDS)-0833, 2021). A site's number counts its element's sites in the structure's order.", "Spin–orbit coupling is left out, which can move the gradients at and beside Au. In our tests it moved some heavy elements' by next to nothing, and Bi's in Bi₂Se₃ by over half."], "caution": "Some of these results are doubtful; see the notes after them.", "structure": {"cell": {"a": 6.793, "b": 9.611, "c": 6.797}, "sites": [["Ca", "4c", 0.0017, 0.25, 0.033], ["Ca", "8d", 0.235, 0.0168, 0.735], ["Au", "4c", 0.4926, 0.25, 0.9982], ["N", "4a", 0, 0, 0]], "relaxed_in": "r²SCAN", "starting_structure": "a calculated one from the Alexandria database"}, "values": {"sites": {"Ca1": {"Vzz_1e21_V_per_m2": -9.93, "asymmetry": 0.02, "isotope": "43Ca", "quadrupole_coupling_size_MHz": 9.8, "highest_NQR_line_MHz": 2.1}, "Ca2": {"Vzz_1e21_V_per_m2": -10.0, "asymmetry": 0.0, "isotope": "43Ca", "quadrupole_coupling_size_MHz": 9.87, "highest_NQR_line_MHz": 2.11}, "Au": {"Vzz_1e21_V_per_m2": 3.11, "asymmetry": 0.86, "Vzz_axis": "at 39° to its shortest bond (to Ca)", "isotope": "197Au", "quadrupole_coupling_size_MHz": 41.1, "highest_NQR_line_MHz": 23.0}, "N": {"Vzz_1e21_V_per_m2": -0.05, "asymmetry": 0.83, "isotope": "14N", "quadrupole_coupling_size_MHz": 0.024, "highest_NQR_line_MHz": 0.023}}}, "ground_state": {"method": "r²SCAN", "program": "dft", "energy_above_hull_meV_per_atom": 30, "magnetic_order": "none"}, "notes_on_the_results": {"notes": ["At Au, a coarser mesh of k-points changes the gradient by 10%.", "By Löwdin's projections in the DFT code, Au's d orbitals hold 9.73 electrons, and dxy + dx²−y² − (dxz + dyz)/2 − dz² is +0.01, with z along the axis of Vzz. These counts move charge from anions to cations, so they compare only between sites with like neighbours, and to about 0.03 electron. A positive imbalance makes Vzz more positive, but uneven p orbitals, which aren't counted, often outweigh it.", "The gradient at Au is less sure than the known error says. Those of linear gold(I) were 11 to 38% too small, and those of square-planar gold(III) up to 1.9 mm/s off, most of all where the measured one is near zero.", "At Ca1, Ca2 and N, a coarser mesh of k-points may change the gradient by up to a quarter, or by 0.04 × 10²¹ V/m² where it is small.", "Where the asymmetry is near 1, Vzz's sign and axis say little.", "The remaining notes are on the crystal's structure and ground state.", "Spin–orbit coupling takes the ground state's density of states at the Fermi level from 0.53 to 0.39 per eV per atom."]}, "run_times": {"this_property": ["r²SCAN single point with electric field gradients (20 atoms, 420 k-points): 5.5 min on 4 vCPUs (Intel Xeon).", "r²SCAN single point with electric field gradients on a coarser k-mesh as a check (20 atoms, 200 k-points): 49 s on 4 vCPUs (Intel Xeon).", "r²SCAN single point (20 atoms, 200 k-points): 32 s on 16 vCPUs (Intel Xeon).", "Together these used 34 vCPU-minutes."]}}